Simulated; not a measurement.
{"formula": "TlCaSeBr", "space_group": "R3m", "property": "spin–orbit splittings at the band edges", "method": {"name": "r²SCAN with spin–orbit coupling", "program": "dft", "known_error": "In our tests on 11 semiconductors with no atom heavier than tellurium, r²SCAN's split-off energies were typically 5% under the measured ones (in Carrier and Wei, arXiv:cond-mat/0403409), while its gaps are usually too narrow, and its spin splittings have had only one test against measurement (Sakano et al., arXiv:1205.3005)."}, "notes": ["The bands, and so the gap, were made self-consistent with spin–orbit coupling, with no atom moved.", "Coordinates of k are in the reciprocal axes of the conventional cell.", "The remaining notes are on the crystal's structure and ground state.", "Without spin–orbit coupling, the gap in r²SCAN+rVV10 of a halide of Tl or Pb is typically about 10% too narrow.", "With spin–orbit coupling a gap in r²SCAN+rVV10 is usually too narrow, so it needn't be nearer the real one than the gap without."], "values": {"r²SCAN_gap_without_the_coupling_eV": 2.63, "r²SCAN_gap_with_the_coupling_eV": 2.43, "valence_top_at": "near k = (0.01, 0.01, 1.49)", "conduction_bottom_at": "near k = (0.32, 0.35, 0.53)", "valence_spin_splitting_meV": 8, "valence_spin_splitting_coefficient_α_eV_Å": 0.16, "conduction_spin_splitting_meV": 590}, "structure": {"cell": {"a": 4.212, "c": 24.083}, "sites": [["Tl", "3a", 0, 0, 0], ["Ca", "3a", 0, 0, 0.1888], ["Se", "3a", 0, 0, 0.5874], ["Br", "3a", 0, 0, 0.7851]], "relaxed_in": "r²SCAN+rVV10", "starting_structure": "a calculated one from the Alexandria database"}, "ground_state": {"method": "r²SCAN+rVV10", "program": "dft", "energy_above_hull_meV_per_atom": 33, "magnetic_order": "none"}, "notes_on_the_results": {"notes": ["Without the coupling, the valence edge at the zone-boundary point k = (0, 0, 1.5) has three levels within 578 meV. With it, the second pair of levels there lies 514 meV lower than the first, and the third 814 meV lower. The closest fit to one threefold level has a split-off energy of 393 meV. That doesn't count as a value, since levels so far apart may be unrelated, and fit by chance.", "Without the coupling, the conduction edge isn't a threefold level that lies clear of the other bands, so it gets no split-off energy.", "Spins at the valence edge: the band's two branches lie 8.4 meV apart. The edge lies 0.026 Å⁻¹ from the zone-boundary point k = (0, 0, 1.5), where time reversal makes them meet, and 1.2 meV higher than the band there. Near that point they part by 2αk, with a linear coefficient α of 0.16 eV Å across [0 0 1] and next to nothing along it. The spins circle round the point at right angles to k, in Rashba's pattern. Their component along any one axis makes up at most 50% of their squared length, with each direction of k weighted by its splitting squared. Rashba's pattern makes up 100% of the spins' squared length, with the same weights.", "Spins at the conduction edge: the band's two branches lie 585 meV apart. The edge is a valley away from the k-points at which time reversal makes them meet, so it has no linear coefficient. Of such points the band comes nearest to the edge at the zone-boundary point k = (0.5, 0, 0.5), 53 meV higher, near which its branches part by 2αk, with α of 0.53 eV Å across [0 0 1] and next to nothing along it."]}, "run_times": {"this_property": ["r²SCAN single point, 2 runs (4 atoms): 7 s (100 k-points) and 10 s (392 k-points) on 4 vCPUs (Intel Xeon).", "r²SCAN single point with band energies, 2 runs (4 atoms, 100 k-points): 8 s (bands at 8 k-points) and 12 s (bands at 50 k-points) on 4 vCPUs (Intel Xeon).", "r²SCAN+SOC single point with band energies (4 atoms, 100 k-points, with a search for the band edges over many further k-points): 19 s on 16 vCPUs (Intel Xeon).", "Together these used 7.5 vCPU-minutes."]}}